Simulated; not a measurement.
{"formula": "YNiRhSi2", "space_group": "I-4m2", "property": "band gap", "method": {"name": "HSE06, without phonons or spin–orbit coupling", "program": "dft", "known_error": "In our tests HSE06 closed several narrow gaps, of up to 0.3 eV, and an optical one of 0.75 eV. A zero can also be false where the real crystal has a lower symmetry."}, "caution": "The crystal's structure or ground state is in some doubt; see the notes after the results.", "structure": {"cell": {"a": 3.967, "c": 9.887}, "sites": [["Y", "2a", 0, 0, 0], ["Ni", "2c", 0, 0.5, 0.25], ["Rh", "2d", 0, 0.5, 0.75], ["Si", "4e", 0, 0, 0.3782]], "relaxed_in": "r²SCAN", "starting_structure": "a calculated one from the Open Quantum Materials Database"}, "values": {"band_gap_eV": 0.0, "sizes_of_the_largest_moments_within_atomic_spheres_μB": {"Ni": 0.6}}, "ground_state": {"method": "r²SCAN", "program": "dft", "energy_above_hull_meV_per_atom": 39, "band_gap_eV": 0.0, "magnetic_order": "antiferromagnetic", "kind_of_order_is_decided_in_this_method": false}, "notes_on_the_results": {"notes": ["The remaining notes are on the crystal's structure and ground state.", "The magnetic order is undecided, since the lowest states are too close to rank with confidence. DFT often gives a metal weak moments that the real one lacks, so this one's may not be real."]}, "run_times": {"this_property": ["HSE06 single point with band energies (10 atoms, 90 k-points, bands at 13 k-points, spin-polarised): 76 s on 16 vCPUs (AMD EPYC).", "HSE06 single point (10 atoms, 90 k-points, spin-polarised): 41 s on 16 vCPUs (AMD EPYC).", "Together these used 31 vCPU-minutes."]}}